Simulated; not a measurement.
{"formula": "EuAu5Ga", "space_group": "I-4m2", "property": "Mössbauer parameters", "of": {"nucleus": "151Eu"}, "method": {"name": "r²SCAN", "program": "dft", "known_error": "In our tests its isomer shifts missed 26 measured ones by 1.3 mm/s on average, of a range of 14."}, "notes": ["The parameters are for atoms at rest. Velocities are for the γ ray of 21.54 keV. The coupling is eQVzz, for the ground level's tabulated quadrupole moment Q of +903 mb (Stone, IAEA, INDC(NDS)-0833, 2021).", "The isomer shift is against EuF₃, from the density at the nucleus by a straight line that is fitted to the measured shifts of 26 sites. It spreads the shifts of Eu(II) about half as widely again as they are measured. For Eu(III) it has held only in oxides and a fluoride. Beside Cl and Br, r²SCAN left that ion partly divalent, and its shift 4 mm/s too low. We haven't compared this nucleus's calculated couplings with measured ones.", "Spin–orbit coupling is left out, which can move the gradients at and beside Eu and Au. In our tests it moved some heavy elements' by next to nothing, and Bi's in Bi₂Se₃ by over half.", "The gradients are those of the magnetic state, whose order, uneven filling of the orbitals or slight distortion can give a site a gradient or an asymmetry that the structure's symmetry forbids.", "In a metal, Eu that is really trivalent or of intermediate valence can come out too nearly divalent, with a shift that is several mm/s too low.", "The remaining notes are on the crystal's structure and ground state.", "r²SCAN puts Eu's filled 4f levels too high, which narrows the gap of a compound of divalent Eu or closes it, and its volume can be 5% too small.", "r²SCAN can choose the wrong magnetic order in a metal."], "caution": "The crystal's structure or ground state is in some doubt; see the notes after the results.", "structure": {"cell": {"a": 7.176, "c": 5.302}, "sites": [["Eu", "2a", 0, 0, 0], ["Au", "2c", 0, 0.5, 0.25], ["Au", "8g", 0.3051, 0.3051, 0], ["Ga", "2d", 0, 0.5, 0.75]], "relaxed_in": "r²SCAN", "starting_structure": "a calculated one, made by putting other elements into a structure from the Materials Project or the Crystallography Open Database and relaxing it with the learned potential PET-OMat"}, "values": {"sites": {"Eu": {"isomer_shift_mm_per_s": -8.9, "quadrupole_coupling_mm_per_s": -3.99, "Vzz_1e21_V_per_m2": -3.18, "asymmetry": 0, "Vzz_axis": "along c"}}}, "ground_state": {"method": "r²SCAN", "program": "dft", "energy_above_hull_meV_per_atom": 5, "magnetic_order": "ferromagnetic", "kind_of_order_is_decided_in_this_method": false}, "notes_on_the_results": {"notes": ["No hyperfine field is given, since in our tests at Eu and Gd its contact part was 3 to 8 times the whole measured field.", "The remaining notes are on the crystal's structure and ground state.", "The magnetic order is undecided, since the lowest states are too close to rank with confidence.", "Spin–orbit coupling takes the ground state's density of states at the Fermi level from 0.41 to 0.62 per eV per atom. So large a change may come from a sharp peak, and is then unreliable."]}, "run_times": {"this_property": ["r²SCAN single point with electric field gradients, 2 runs (7 atoms, spin-polarised): 51 s (1,372 k-points) and 65 s (2,916 k-points) on 16 vCPUs."]}}